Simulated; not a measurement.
{"material": "amorphous ZrO₂ on monolayer MoS₂", "family": "amorphous insulators on monolayer channels", "design": {"channel": "MoS2", "host": "Zr", "guest": null, "share": 0.4, "nitrogen": 0}, "what": "one periodic stack of amorphous ZrO₂ and monolayer MoS₂, with two interfaces", "formula": "Mo12Zr37H8O78S24", "method": "A stack is periodic, with one perfect trigonal prismatic sheet of 12 formula units between the two faces of a film of the insulator. The film was melted and quenched alone by the learned potential PET-MAD, with every mass set to 25 u, and four hydrogens on each face, which extra anions balance (two H₂O in an oxide). Restraints kept it within 21 Å, the anions apart, and each hydrogen on an anion near its face. That potential, with D3's dispersion, laid the sheet on the film and set the stack's height. Then r²SCAN+rVV10 relaxed its atoms for up to about eight steps at Γ, and r²SCAN at one other k-point lined up the sheet and the film's middle by the potentials at their atoms. The insulator's edges are medians over 6 cells of the glass alone, which PET-MAD quenched and r²SCAN relaxed. They are from PBE0 with 1/ε∞ of exact exchange, in one snapshot of PET-MAD's zero-point and 300 K vibrations. The sheet is cut from the 2H crystal, as r²SCAN+rVV10 relaxes that. Its edges are the free sheet's in HSE06, each moved as spin–orbit coupling moves r²SCAN's. The code is our DFT code, but for the crystal, the spin–orbit shifts and the glass's ε∞, which are VASP's.", "check_against_measurements": {"summary": "This method failed its check, against 20 barriers for holes by photoemission on MoS₂ and WS₂ of one or more layers. A change of insulator was 1.31 eV off (root mean square), where 0.5 was allowed and predicting no change gives 1.28. The values were 1.0 eV off, and the worst, one each of TiO₂ and ZnO, 2.5 eV. Three changes of channel on silica were 0.95 eV off, against 0.57. Six conduction edges by internal photoemission were from 0.4 eV too low to 1.4 eV too high. These figures are from before hydrogen was tethered to the anions in the melt. The channel's gap, which the barrier for electrons subtracts, is unchecked, as are the density, the permittivity and the bonds.", "properties": {}}, "caveats": ["The barriers rest on the dipoles of the film's faces, which the potential and the assumed amount of hydrogen set, and the standard errors leave that out. The potential feels no long-range field, and nothing keeps a film unpolarised. So a stack's barriers are for the film's middle, between faces whose own can differ by 2 eV. An insulator that is grown on a sheet may meet it quite differently, and its screening of the sheet's gap isn't included.", "A stack has a gap if r²SCAN gives it over 0.3 eV at its one k-point. The others are averaged in, and the mean is unsound if they are the majority.", "By our own rule, a cell is partly crystallised if its cations' strongest Bragg peak is over half a perfect crystal's. Glassy ones have 0.15 to 0.4 of it, and some lie between.", "The hybrid's gaps of these glasses can miss those of real films by about 2 eV either way. Silica's is 9.9 eV against a measured 8.9 (Afanas'ev and Stesmans, 2000).", "The quick quench leaves defects in some films, such as molecules of water, or silicon with under four anions."], "against_photoemission": "In this design's mean, the barrier for holes is 1.17 eV below one group's measured value. In this design's estimate for four sheets, against channels of more than one layer, the barrier for holes is 0.57 eV above one group's measured value. Those two groups' measurements conflict by about 1.7 eV, once the calculated change with thickness is allowed for.", "this_stack": {"electron_barrier_ev": 1.762, "hole_barrier_ev": 1.597, "r2scan_gap_at_one_k_point_ev": 2.142}, "mean_of_all_stacks": {"electron_barrier_ev": 1.768, "hole_barrier_ev": 1.591, "percent_with_a_gap": 100.0}, "partly_crystallised": false, "strongest_bragg_peak_of_the_cations": 0.214, "closest_pair_across_without_hydrogen": {"atoms": "S–O", "angstrom": 2.99}, "hydrogens_on_no_anion": 0, "quench_ps": 13.8, "structure_from_learned_potential": {"lattice_angstrom": [[11.0, 0.0, 0.0], [-5.5, 9.526, 0.0], [0.0, 0.0, 25.815]], "sites_fractional": [["Mo", 0.1619, 0.6523, 0.0562], ["S", 0.8282, 0.3184, 0.9964], ["S", 0.8299, 0.3206, 0.1168], ["Mo", 0.3288, 0.9849, 0.0568], ["S", 0.9956, 0.6523, 0.9958], ["S", 0.9957, 0.6531, 0.1162], ["Mo", 0.1619, 0.1523, 0.0562], ["S", 0.8285, 0.8198, 0.996], ["S", 0.8289, 0.8191, 0.1163], ["Mo", 0.3289, 0.4864, 0.0562], ["S", 0.9949, 0.1524, 0.9962], ["S", 0.9955, 0.1529, 0.1165], ["Mo", 0.4957, 0.819, 0.0566], ["S", 0.162, 0.4857, 0.9961], ["S", 0.1623, 0.4864, 0.1163], ["Mo", 0.4957, 0.3188, 0.0565], ["S", 0.1631, 0.9862, 0.9959], ["S", 0.1607, 0.9843, 0.116], ["Mo", 0.6621, 0.6528, 0.0561], ["S", 0.3289, 0.3197, 0.9962], ["S", 0.3288, 0.32, 0.1164], ["Mo", 0.8285, 0.9856, 0.0565], ["S", 0.4956, 0.653, 0.9961], ["S", 0.4956, 0.6525, 0.1165], ["Mo", 0.6629, 0.1522, 0.0573], ["S", 0.3293, 0.8191, 0.9964], ["S", 0.3284, 0.8182, 0.1168], ["Mo", 0.8294, 0.486, 0.0562], ["S", 0.4968, 0.1506, 0.9975], ["S", 0.4954, 0.1528, 0.1173], ["Mo", 0.9949, 0.8186, 0.0558], ["S", 0.6624, 0.4858, 0.9963], ["S", 0.6629, 0.4867, 0.1164], ["Mo", 0.9954, 0.3194, 0.0563], ["S", 0.6621, 0.9861, 0.9966], ["S", 0.6623, 0.9853, 0.1171], ["O", 0.6421, 0.1777, 0.6388], ["O", 0.6408, 0.8973, 0.7986], ["O", 0.6107, 0.6452, 0.7431], ["Zr", 0.0341, 0.4466, 0.6179], ["O", 0.2085, 0.3389, 0.7531], ["Zr", 0.2955, 0.9859, 0.4013], ["Zr", 0.1965, 0.7118, 0.5158], ["Zr", 0.2831, 0.0599, 0.5825], ["O", 0.8969, 0.4507, 0.5551], ["O", 0.1898, 0.8775, 0.5517], ["O", 0.6551, 0.4129, 0.5908], ["O", 0.353, 0.1218, 0.7488], ["O", 0.9537, 0.9765, 0.509], ["O", 0.4903, 0.128, 0.5461], ["O", 0.3149, 0.8346, 0.4578], ["O", 0.6182, 0.3765, 0.712], ["Zr", 0.1568, 0.969, 0.7701], ["O", 0.9079, 0.5067, 0.6513], ["O", 0.99, 0.7711, 0.6358], ["O", 0.583, 0.0545, 0.7257], ["O", 0.4791, 0.3888, 0.8031], ["Zr", 0.9092, 0.7881, 0.4757], ["O", 0.77, 0.6954, 0.5402], ["Zr", 0.8422, 0.6035, 0.5923], ["O", 0.1749, 0.6473, 0.6576], ["O", 0.4723, 0.0999, 0.4484], ["O", 0.2176, 0.117, 0.2248], ["O", 0.9706, 0.8163, 0.7317], ["O", 0.7107, 0.744, 0.4473], ["O", 0.3397, 0.8582, 0.3597], ["Zr", 0.5956, 0.7254, 0.6704], ["Zr", 0.4997, 0.4538, 0.6087], ["O", 0.3911, 0.8274, 0.5574], ["O", 0.3684, 0.6361, 0.8051], ["O", 0.4319, 0.3376, 0.2994], ["Zr", 0.0897, 0.3975, 0.4038], ["Zr", 0.8832, 0.478, 0.4697], ["Zr", 0.5869, 0.7029, 0.5198], ["O", 0.9528, 0.1415, 0.4226], ["Zr", 0.4728, 0.2704, 0.478], ["O", 0.8849, 0.1982, 0.835], ["O", 0.985, 0.6745, 0.5122], ["O", 0.4673, 0.2557, 0.8994], ["O", 0.6604, 0.282, 0.8093], ["O", 0.877, 0.3447, 0.4119], ["Zr", 0.5135, 0.9699, 0.4998], ["O", 0.5438, 0.4008, 0.4146], ["O", 0.2789, 0.3708, 0.5957], ["O", 0.4777, 0.0082, 0.8216], ["O", 0.1617, 0.3159, 0.3487], ["O", 0.0897, 0.5203, 0.4705], ["O", 0.2145, 0.8134, 0.7552], ["O", 0.4499, 0.0312, 0.2511], ["O", 0.682, 0.3606, 0.4936], ["O", 0.9055, 0.5378, 0.7562], ["Zr", 0.3683, 0.8124, 0.6357], ["Zr", 0.7653, 0.124, 0.4141], ["O", 0.1889, 0.5521, 0.5641], ["O", 0.7679, 0.6589, 0.8181], ["O", 0.0656, 0.3209, 0.6642], ["O", 0.1858, 0.9974, 0.3286], ["Zr", 0.1152, 0.1312, 0.4634], ["Zr", 0.4084, 0.5005, 0.7652], ["O", 0.8493, 0.6123, 0.4245], ["O", 0.2969, 0.1829, 0.4169], ["O", 0.0923, 0.09, 0.7171], ["Zr", 0.7763, 0.818, 0.7821], ["O", 0.7784, 0.8918, 0.7033], ["Zr", 0.6857, 0.1085, 0.7948], ["Zr", 0.8683, 0.0833, 0.5448], ["Zr", 0.2176, 0.2778, 0.6684], ["O", 0.4098, 0.4742, 0.6831], ["Zr", 0.0285, 0.6703, 0.7044], ["Zr", 0.0219, 0.1824, 0.7788], ["O", 0.2288, 0.0462, 0.8392], ["O", 0.531, 0.8132, 0.3319], ["O", 0.4268, 0.743, 0.7069], ["O", 0.4001, 0.2439, 0.6381], ["Zr", 0.6641, 0.5943, 0.3914], ["Zr", 0.4113, 0.7325, 0.3944], ["O", 0.4735, 0.4588, 0.5251], ["O", 0.1325, 0.0805, 0.6218], ["O", 0.4676, 0.5712, 0.3793], ["O", 0.1388, 0.2214, 0.8581], ["Zr", 0.7035, 0.2659, 0.5659], ["O", 0.2164, 0.5809, 0.3773], ["Zr", 0.9649, 0.9302, 0.6621], ["O", 0.5044, 0.6508, 0.5958], ["O", 0.6997, 0.6291, 0.6415], ["Zr", 0.3478, 0.1219, 0.2774], ["O", 0.0632, 0.2473, 0.5222], ["Zr", 0.5025, 0.1813, 0.6902], ["O", 0.8523, 0.1568, 0.7384], ["Zr", 0.7507, 0.0814, 0.6653], ["O", 0.5876, 0.9026, 0.6397], ["O", 0.5865, 0.9337, 0.4314], ["O", 0.2781, 0.1739, 0.5176], ["O", 0.8575, 1.0, 0.6168], ["O", 0.9698, 0.9897, 0.803], ["O", 0.3991, 0.6423, 0.4839], ["O", 0.0919, 0.9313, 0.4367], ["Zr", 0.4389, 0.1833, 0.8288], ["Zr", 0.4118, 0.8183, 0.7762], ["Zr", 0.2633, 0.4379, 0.5237], ["O", 0.7096, 0.583, 0.3173], ["O", 0.348, 0.9771, 0.6476], ["O", 0.4441, 0.1143, 0.3458], ["Zr", 0.7087, 0.4757, 0.7776], ["O", 0.7148, 0.1167, 0.3423], ["Zr", 0.3454, 0.359, 0.3714], ["O", 0.8586, 0.2242, 0.5988], ["O", 0.2341, 0.3628, 0.4464], ["O", 0.7382, 0.1513, 0.5026], ["Zr", 0.5203, 0.9853, 0.3164], ["O", 0.6623, 0.9075, 0.5303], ["H", 0.0896, 0.9715, 0.3232], ["H", 0.1469, 0.1192, 0.2039], ["H", 0.7904, 0.5841, 0.3029], ["H", 0.5307, 0.4106, 0.2966], ["H", 0.5298, 0.3382, 0.9187], ["H", 0.2175, 0.3064, 0.8712], ["H", 0.9075, 0.1987, 0.8711], ["H", 0.1674, 0.1476, 0.8595]]}, "structure_after_r2scan": {"lattice_angstrom": [[11.0, 0.0, 0.0], [-5.5, 9.526, 0.0], [0.0, 0.0, 25.815]], "sites_fractional": [["Mo", 0.1506, 0.6274, 0.0578], ["S", 0.8168, 0.2932, 0.9976], ["S", 0.8178, 0.2948, 0.1186], ["Mo", 0.3171, 0.9605, 0.0582], ["S", 0.984, 0.6273, 0.9972], ["S", 0.984, 0.6277, 0.1182], ["Mo", 0.1507, 0.1272, 0.058], ["S", 0.817, 0.7945, 0.9974], ["S", 0.8175, 0.7939, 0.1184], ["Mo", 0.3172, 0.4609, 0.0579], ["S", 0.9836, 0.1272, 0.9977], ["S", 0.9843, 0.1275, 0.1186], ["Mo", 0.4838, 0.7941, 0.0581], ["S", 0.1505, 0.4605, 0.9974], ["S", 0.1508, 0.4611, 0.1184], ["Mo", 0.4835, 0.2934, 0.058], ["S", 0.1512, 0.961, 0.9972], ["S", 0.1498, 0.9597, 0.1182], ["Mo", 0.6505, 0.6278, 0.058], ["S", 0.3167, 0.294, 0.9976], ["S", 0.3173, 0.2944, 0.1184], ["Mo", 0.8171, 0.9606, 0.0582], ["S", 0.4839, 0.6277, 0.9974], ["S", 0.4839, 0.6274, 0.1185], ["Mo", 0.6504, 0.1272, 0.0586], ["S", 0.3176, 0.7943, 0.9975], ["S", 0.3169, 0.7936, 0.1186], ["Mo", 0.8175, 0.4607, 0.0579], ["S", 0.4841, 0.1262, 0.9982], ["S", 0.4833, 0.1274, 0.119], ["Mo", 0.9838, 0.794, 0.0576], ["S", 0.6506, 0.461, 0.9978], ["S", 0.6506, 0.4607, 0.1183], ["Mo", 0.984, 0.2942, 0.0581], ["S", 0.6506, 0.9612, 0.9978], ["S", 0.6504, 0.9603, 0.1189], ["O", 0.648, 0.1894, 0.6393], ["O", 0.6433, 0.9059, 0.7983], ["O", 0.6106, 0.6554, 0.7424], ["Zr", 0.0378, 0.4569, 0.6185], ["O", 0.2115, 0.3451, 0.7526], ["Zr", 0.3024, 0.993, 0.4001], ["Zr", 0.2069, 0.7176, 0.5142], ["Zr", 0.287, 0.0653, 0.5826], ["O", 0.901, 0.4651, 0.5559], ["O", 0.1991, 0.8734, 0.5591], ["O", 0.6542, 0.4171, 0.5909], ["O", 0.3547, 0.1311, 0.7489], ["O", 0.9604, 0.9825, 0.5086], ["O", 0.4955, 0.1336, 0.5458], ["O", 0.321, 0.8459, 0.4569], ["O", 0.6203, 0.3846, 0.7124], ["Zr", 0.1583, 0.9782, 0.7704], ["O", 0.9088, 0.5126, 0.6532], ["O", 0.9895, 0.7779, 0.6373], ["O", 0.5832, 0.0589, 0.7257], ["O", 0.4806, 0.3969, 0.8034], ["Zr", 0.9165, 0.795, 0.4742], ["O", 0.7782, 0.6986, 0.5387], ["Zr", 0.8389, 0.6086, 0.5957], ["O", 0.1744, 0.6565, 0.658], ["O", 0.4817, 0.1101, 0.4467], ["O", 0.2137, 0.1178, 0.2257], ["O", 0.9701, 0.8247, 0.7326], ["O", 0.7157, 0.7496, 0.4459], ["O", 0.3474, 0.8656, 0.3583], ["Zr", 0.5935, 0.7333, 0.6693], ["Zr", 0.4998, 0.4593, 0.6079], ["O", 0.4037, 0.8348, 0.5546], ["O", 0.3692, 0.6451, 0.8027], ["O", 0.4339, 0.3426, 0.2988], ["Zr", 0.0956, 0.4044, 0.4035], ["Zr", 0.8907, 0.4864, 0.4699], ["Zr", 0.5928, 0.708, 0.5179], ["O", 0.9576, 0.1487, 0.4224], ["Zr", 0.4791, 0.278, 0.4772], ["O", 0.8855, 0.2067, 0.8346], ["O", 0.0046, 0.688, 0.5052], ["O", 0.4724, 0.263, 0.8998], ["O", 0.6616, 0.2885, 0.8097], ["O", 0.884, 0.3533, 0.4118], ["Zr", 0.5222, 0.9794, 0.4986], ["O", 0.548, 0.408, 0.4138], ["O", 0.2812, 0.3763, 0.5945], ["O", 0.4786, 0.0155, 0.821], ["O", 0.167, 0.3233, 0.3481], ["O", 0.0967, 0.5177, 0.4731], ["O", 0.2152, 0.8226, 0.7553], ["O", 0.4527, 0.0365, 0.2493], ["O", 0.6886, 0.3685, 0.4931], ["O", 0.9075, 0.5467, 0.7576], ["Zr", 0.3661, 0.8192, 0.6322], ["Zr", 0.7708, 0.133, 0.4126], ["O", 0.1969, 0.5622, 0.566], ["O", 0.7678, 0.6664, 0.8177], ["O", 0.0696, 0.3291, 0.6634], ["O", 0.191, 0.9992, 0.328], ["Zr", 0.121, 0.1371, 0.4625], ["Zr", 0.4104, 0.5083, 0.7645], ["O", 0.851, 0.6157, 0.4239], ["O", 0.3025, 0.1886, 0.4158], ["O", 0.0929, 0.0977, 0.7168], ["Zr", 0.7781, 0.8259, 0.7818], ["O", 0.7778, 0.8995, 0.7024], ["Zr", 0.687, 0.115, 0.7948], ["Zr", 0.8738, 0.0909, 0.5438], ["Zr", 0.2206, 0.2838, 0.6676], ["O", 0.4113, 0.481, 0.6823], ["Zr", 0.0295, 0.6787, 0.7055], ["Zr", 0.0227, 0.192, 0.778], ["O", 0.2305, 0.054, 0.8393], ["O", 0.5374, 0.8191, 0.3302], ["O", 0.4247, 0.7506, 0.7043], ["O", 0.4007, 0.2495, 0.6382], ["Zr", 0.6707, 0.6008, 0.3896], ["Zr", 0.4193, 0.7403, 0.393], ["O", 0.4762, 0.4647, 0.5241], ["O", 0.1351, 0.0844, 0.6216], ["O", 0.4725, 0.5774, 0.3787], ["O", 0.1393, 0.2323, 0.8584], ["Zr", 0.7079, 0.274, 0.5655], ["O", 0.2225, 0.5892, 0.3785], ["Zr", 0.9659, 0.9386, 0.6625], ["O", 0.5111, 0.6585, 0.5942], ["O", 0.6988, 0.6336, 0.6418], ["Zr", 0.3518, 0.1269, 0.2762], ["O", 0.069, 0.2531, 0.5214], ["Zr", 0.5053, 0.1884, 0.6906], ["O", 0.8532, 0.1659, 0.7376], ["Zr", 0.7515, 0.0879, 0.6646], ["O", 0.5875, 0.9104, 0.6381], ["O", 0.5929, 0.9418, 0.4299], ["O", 0.2825, 0.1746, 0.5167], ["O", 0.8612, 0.009, 0.6162], ["O", 0.9709, 0.9999, 0.8026], ["O", 0.4035, 0.6498, 0.4829], ["O", 0.097, 0.9387, 0.4351], ["Zr", 0.4401, 0.1898, 0.8292], ["Zr", 0.4125, 0.8274, 0.7742], ["Zr", 0.2647, 0.445, 0.5227], ["O", 0.7118, 0.585, 0.3158], ["O", 0.357, 0.9879, 0.648], ["O", 0.4506, 0.1211, 0.3438], ["Zr", 0.7093, 0.4813, 0.7783], ["O", 0.7212, 0.1224, 0.3408], ["Zr", 0.3506, 0.3665, 0.371], ["O", 0.8625, 0.233, 0.5976], ["O", 0.2403, 0.3678, 0.4458], ["O", 0.7443, 0.1595, 0.5023], ["Zr", 0.5266, 0.9914, 0.3144], ["O", 0.6707, 0.9131, 0.5283], ["H", 0.0953, 0.9776, 0.3245], ["H", 0.1384, 0.133, 0.2157], ["H", 0.7888, 0.6096, 0.2927], ["H", 0.5322, 0.416, 0.2948], ["H", 0.5269, 0.3514, 0.917], ["H", 0.2197, 0.3168, 0.871], ["H", 0.9097, 0.2089, 0.8705], ["H", 0.1659, 0.1579, 0.8609]]}, "definitions": "The barrier for holes is the channel's valence edge less the insulator's, and that for electrons is the insulator's conduction edge less the channel's. By our own rule, the glass's valence edge passes over one filled level for every 20 anions, which in oxides usually puts it 0.2 to 0.7 eV under the highest, and with nitrogen can put it further. Its conduction edge passes over up to as many empty levels that are spread over fewer than ten atoms.", "run_times": ["r²SCAN and HSE06 on the channel in our DFT code, 2 runs (3 to 12 atoms): 8 to 30 s each on 16 vCPUs (AMD EPYC, Intel Xeon).", "melt, quench and vibrations of the glass with PET-MAD, 6 runs (99 atoms): 888 to 1,535 s each on 4 vCPUs (AMD EPYC, Intel Xeon).", "r²SCAN relaxation of the glass in our DFT code, 6 runs (99 atoms): 70 to 394 s each on 16 vCPUs (AMD EPYC, Intel Xeon).", "levels of the glass in our DFT code, once with HSE06 and twice with dielectric-dependent PBE0, 6 runs (99 atoms): 195 to 486 s each on 16 vCPUs (AMD EPYC, Intel Xeon).", "melt and quench of the film with PET-MAD, 16 runs (123 atoms): 1,994 to 2,267 s each on 4 vCPUs (AMD EPYC).", "relaxation of the sheet on the film with PET-MAD and D3, 16 runs (159 atoms): 341 to 618 s each on 4 vCPUs (AMD EPYC).", "r²SCAN+rVV10 relaxation of the stack in our DFT code, 16 runs (159 atoms): 67 to 252 s each on 16 vCPUs (AMD EPYC, Intel Xeon)."]}